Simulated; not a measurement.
{"formula": "TiZn2In", "space_group": "P4/mmm", "property": "relaxed structure and formation energy", "method": {"name": "r²SCAN", "program": "dft", "known_error": "On alloys and other crystals with few anions or none in our tests, it missed measured formation enthalpies by 0.05 eV per atom and volumes by 1.5% on average. Its competing phases and elements may have used one too. Put on one zero, their energies agreed within 0.13 meV per atom in nine of ten, but about one magnetic run in fifty ended in another state."}, "notes": ["A learned potential took the relaxation's first steps, and DFT finished it. No distortion of lower symmetry was looked for, except any that an order of spins or orbitals brings, so the crystal may be unstable against one.", "The hull is built from a list of measured and predicted phases of these elements, in the same method. Most of those were relaxed by a learned potential and then loosely by DFT, which in a few left the potential's cell as it was.", "In our tests the cohesive energies of 22 transition metals missed by 0.4 eV per atom on average, and a compound carries its elements' errors in proportion.", "The states at the Fermi level are averaged over about 0.1 eV.", "The formation energy is relative to ω-Ti (lower in r²SCAN than its usual form), hcp Zn and tetragonal In.", "Our list of phases has no other structure of this formula, so none was compared."], "structure": {"cell": {"a": 4.043, "c": 4.03}, "sites": [["Ti", "1a", 0, 0, 0], ["Zn", "2e", 0, 0.5, 0.5], ["In", "1c", 0.5, 0.5, 0]], "relaxed_in": "r²SCAN", "before_relaxation": {"source": "a calculated one from the Open Quantum Materials Database", "space_group": "P4/mmm", "cell": {"a": 4.068, "c": 4.065}, "sites": [["Ti", "1a", 0, 0, 0], ["Zn", "2e", 0, 0.5, 0.5], ["In", "1c", 0.5, 0.5, 0]]}}, "values": {"formation_energy_eV_per_atom": -0.226, "energy_above_hull_meV_per_atom": 0, "cohesive_energy_eV_per_atom": 2.73, "band_gap_eV": 0.0, "states_at_fermi_level_per_eV_per_atom": 0.42, "unenhanced_sommerfeld_coefficient_mJ_per_K2_per_mol_of_atoms": 0.98, "density_g_per_cm3": 7.39, "volume_Å3_per_atom": 16.47, "magnetic_order": "none", "dimensions_of_bonding": 3, "is_polar": false, "nearest_neighbours_Å": {"Ti–Zn": 2.85, "Zn–In": 2.85}, "neighbours": {"Ti": "8 Zn at 2.85 Å and 4 In at 2.86 Å [cuboctahedron]", "Zn": "4 Ti at 2.85 Å, 4 In at 2.85 Å and 4 Zn at 2.86 Å [cuboctahedron]", "In": "8 Zn at 2.85 Å and 4 Ti at 2.86 Å [cuboctahedron]"}, "lowest_mixture_of_other_formulas": [{"formula": "Ti2In5", "space_group": "P4/mbm", "share_of_atoms": 0.35, "formation_energy_eV_per_atom": -0.251, "structure_is_from": "the Materials Project"}, {"formula": "TiZn2", "space_group": "P6_3/mmc", "share_of_atoms": 0.347, "formation_energy_eV_per_atom": -0.29, "structure_is_from": "the Materials Project"}, {"formula": "Ti5Zn39", "space_group": "C2/m", "share_of_atoms": 0.303, "formation_energy_eV_per_atom": -0.119, "structure_is_by_analogy": true}], "energy_above_that_mixture_meV_per_atom": -2}, "notes_on_the_results": {"notes": ["The relaxed crystal is itself among the listed phases, one from OQMD.", "No lower state came from starting with parallel or opposed spins."]}, "run_times": {"relaxation_and_ground_state": ["The learned potential PET-MAD, first guess at the structure, which DFT may not use (4 atoms): 17 s on 4 vCPUs (AMD EPYC).", "r²SCAN single point, 9 runs: from 3 s (4 atoms, 432 k-points, light settings) to 10 s (4 atoms, 432 k-points, spin-polarised, light settings) on 4 vCPUs, summing to 57 s.", "r²SCAN relaxation (4 atoms, 588 k-points, 5 steps): 8 s on 16 vCPUs (AMD EPYC).", "r²SCAN relaxation (4 atoms, 3,168 k-points, 5 steps): 23 s on 4 vCPUs (Intel Xeon Platinum 8488C).", "r²SCAN single point with band energies (4 atoms, 640 k-points, bands at 292 k-points): 5 s on 4 vCPUs (Intel Xeon 6975P-C).", "Together these used 8.9 vCPU-minutes."]}}